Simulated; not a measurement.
{"formula": "Sc3Ni3Zn", "space_group": "Cmcm", "property": "plasma frequency and Fermi velocity", "method": {"name": "r²SCAN", "program": "The DFT code and BoltzTraP2 26.3.1", "known_error": "In our tests on 28 metals, its plasma frequencies missed the measured ones by 13% in the median and were mostly too high, most of all in the magnets Fe and FeSn, at 1.7 and 2.6 times the measured."}, "notes": ["BoltzTraP2 interpolated the bands from 1160 irreducible k-points. The sums over the Fermi surface are at 300 K, without spin–orbit coupling. The plasma frequency is Drude's, unscreened. All electrons are taken to have one mean free path λ, which isn't calculated. Correlations that make electrons heavier are left out."], "values": {"plasma_frequency_eV": 3.4, "rms_fermi_velocity_1e5_m_per_s": 3.55, "resistivity_times_mean_free_path_1e-16_ohm_m2": 16.4, "lowest_plasma_frequency_eV": 2.2, "highest_plasma_frequency_eV": 4.93, "resistivity_times_mean_free_path_along_best_axis_1e-16_ohm_m2": 8.58, "resistivity_times_mean_free_path_along_worst_axis_1e-16_ohm_m2": 32.0}, "structure": {"cell": {"a": 4.033, "b": 9.132, "c": 12.127}, "sites": [["Sc", "4c", 0, 0.0191, 0.25], ["Sc", "8f", 0, 0.301, 0.1047], ["Ni", "4c", 0, 0.7347, 0.25], ["Ni", "8f", 0, 0.4102, 0.592], ["Zn", "4a", 0, 0, 0]], "relaxed_in": "r²SCAN", "starting_structure": "a calculated one from the Alexandria database"}, "ground_state": {"method": "r²SCAN", "program": "dft", "energy_above_hull_meV_per_atom": 23, "magnetic_order": "none"}, "notes_on_the_results": {"notes": ["The plasma frequency is 4.93 eV along a, 2.33 along b and 2.20 along c, with a root mean square of 3.40. On their own k-mesh, these sums have 0.56 states per eV and atom at the Fermi level.", "The resistivity times λ is 8.58 × 10⁻¹⁶ Ω m² along a, 28.4 along b and 32.0 along c, with a harmonic mean of 16.4."]}, "run_times": {"this_property": ["r²SCAN single point with band energies, 8 runs (14 atoms, 240 k-points): from 13 s (bands at 68 k-points) to 35 s (bands at 430 k-points) on 16 vCPUs, summing to 3.6 min.", "BoltzTraP2, band interpolation and Boltzmann transport, 4 runs (14 atoms, 10 bands): from 4 s (68 irreducible k-points) to 7 s (1,160 irreducible k-points) on 4 vCPUs (AMD EPYC), summing to 20 s.", "Together these used 58 vCPU-minutes."]}}